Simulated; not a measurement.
{"formula": "Mg3Cu4", "space_group": "I4/mmm", "property": "optical response and colour of a metal", "method": {"name": "r²SCAN", "program": "dft", "known_error": "In our tests on 21 metals, its reflectance near 633 nm missed the measured one by 4 percentage points in the median, but by 19 to 28 in copper, TiN and AuAl₂, and in an earlier test by 38 in VN."}, "notes": ["The spectrum is that of independent particles, without local fields or spin–orbit coupling. The free electrons' damping isn't calculated, but taken as 0.1 eV. The transitions between bands are smeared by 0.1 eV, and their lifetimes, which would smooth peaks and dips, are left out.", "A reflectance is a flat surface's at normal incidence, and the colour is that of its mirror reflection in daylight. They and ε are means over polarisations. The film is free-standing and has that mean ε, and the sunlight is AM1.5G. The sphere is far smaller than the wavelength, and a value for a range is a mean over photon energy. The dip is the lowest clear local minimum from 390 to 750 nm, and its place is only rough.", "r²SCAN puts the filled d bands of Cu too high, so any transitions from them begin too low, in a true metal by some tenths of an eV.", "The lowest plasmon is taken as the first energy at which ε₁ rises through zero with an ε₂ under 2, or under 5 if that zero is sharp. The strongest peak of energy loss can lie far higher. Over 8 eV ε₁ often grazes zero, so the plasmon can be many eV wide, and another zero could have counted. Its energy hasn't been tested against measurement."], "structure": {"cell": {"a": 3.063, "c": 22.47}, "sites": [["Mg", "2a", 0, 0, 0], ["Mg", "4e", 0, 0, 0.3023], ["Cu", "4e", 0, 0, 0.1259], ["Cu", "4e", 0, 0, 0.4274]], "relaxed_in": "r²SCAN", "starting_structure": "a calculated one from the Alexandria database"}, "values": {"unscreened_plasma_energy_of_free_electrons_eV": 7.71, "least_unscreened_plasma_energy_over_polarisations_eV": 7.49, "polarisation_of_plasmon_and_onset": "none, as they are those of the mean ε", "lowest_plasmon_eV": 12.43, "interband_onset_eV": null, "reflectance_percent": {"450 nm": 73, "550 nm": 69, "633 nm": 66, "650 nm": 65}, "permittivity_at_633_nm": {"ε1": -10, "ε2": 17}, "dip_in_reflectance": {"wavelength_nm": 660, "reflectance_percent": 65}, "interband_ε2": {"0.5 eV": 70, "0.75 eV": 34, "1 eV": 16, "1.25 eV": 7.5, "1.5 eV": 5.4, "2 eV": 16, "3 eV": 6.3, "5 eV": 3.6}, "plasmonic_quality_−ε1/ε2_at_633_nm": 0.62, "colour_CIELAB": {"L*": 87, "a*": -3, "b*": -3, "C*": 4}, "sunlight_absorbed_by_an_opaque_piece_percent": 21, "daylight_through_a_10_nm_film_percent": 24, "width_of_hyperbolic_range_eV": 0.0, "absorption_of_a_small_sphere_in_water_um2_per_um3": {"400 to 700 nm": 18, "700 to 1350 nm": 3.1}, "mean_interband_ε2_from_800_to_2500_nm": 24}, "ground_state": {"method": "r²SCAN", "program": "dft", "energy_above_hull_meV_per_atom": 89, "magnetic_order": "none"}, "notes_on_the_results": {"notes": ["The free electrons' plasma energy is 7.71 eV (7.8 across c and 7.5 along c). With the transitions between bands, the lowest plasmon lies at 12.43 eV, where the mean ε₁ rises through zero and ε₂, with the free electrons' part, is 0.73.", "Up to 8 eV, the mean ε₂ of the transitions between bands has a local peak of 16 at 2.1 eV. It is already over 1 at 0.3 eV, the lowest energy that is looked at, so no onset is given. A clear window, in which it stays under 1 just above the plasmon, is looked for only where the plasmon lies under 5 eV.", "At 633 nm, depending on the polarisation, it reflects 67% across c and 63% along c, a contrast of 4 points.", "The absorption of a small sphere of it in water has no strong, clear peak between 0.5 and 5 eV, but rises to 148 μm² per μm³ by 5 eV. The sphere's plasmon needs ε₁ near −3.5 and a small ε₂."]}, "run_times": {"this_property": ["r²SCAN single point with independent-particle optics (7 atoms, 675 k-points, 88 bands, k·p interpolation between the k-points): 85 s on 4 vCPUs (Intel Xeon)."]}}